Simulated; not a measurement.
{"formula": "GaAl(PO4)2", "space_group": "C2", "property": "effective masses", "method": {"name": "r²SCAN without spin–orbit coupling or phonons, as the bare bands' conductivity masses, averaged over each edge's carriers at 300 K", "program": "The DFT code and BoltzTraP2 26.3.1", "known_error": "We have no test on bands as narrow as its holes', whose masses depend strongly on the functional, and whose real carriers often hop as small polarons, while in our tests the electrons' masses of 12 semiconductors were 8% off HSE06's."}, "notes": ["A carrier's mass is the harmonic mean over directions.", "The distance to the next band is the least at one k-point, among the states within 0.1 eV of the edge.", "A density-of-states mass gives the effective density of states at 300 K, and can lie under the conductivity mass where a band isn't parabolic.", "The remaining notes are on the crystal's structure and ground state.", "The gap in r²SCAN is typically 20 to 30% too narrow, by our tests."], "values": {"electron_mass_mₑ": 0.58, "electron_masses_by_direction_mₑ": {"at 15° from the normal to the ab plane": 0.6, "across that direction": 0.57}, "electron_density_of_states_mass_mₑ": 0.57, "effective_density_of_conduction_states_at_300_K_per_cm3": 1.1e+19, "conduction_bottom_at": "Γ", "distance_to_the_next_conduction_band_eV": 2.92, "hole_mass_mₑ": 5.0, "hole_masses_by_direction_mₑ": {"at 20° from the normal to the ab plane": 4.3, "along b": 4.5, "at 20° from a": 7.1}, "hole_density_of_states_mass_mₑ": 4.5, "effective_density_of_valence_states_at_300_K_per_cm3": 2.4e+20, "valence_top_at": "Γ", "distance_to_the_next_valence_band_eV": 0.11}, "structure": {"cell": {"a": 7.044, "b": 7.028, "c": 6.911, "beta": 90.53}, "sites": [["Ga", "2a", 0, 0, 0], ["Al", "2b", 0, 0.6208, 0.5], ["P", "4c", 0.1871, 0.3086, 0.7498], ["O", "4c", 0.0551, 0.1387, 0.7855], ["O", "4c", 0.0682, 0.4833, 0.6981], ["O", "4c", 0.1836, 0.7655, 0.421], ["O", "4c", 0.1991, 0.8452, 0.0634]], "relaxed_in": "r²SCAN", "starting_structure": "a calculated one from the Materials Project"}, "ground_state": {"method": "r²SCAN", "program": "dft", "energy_above_hull_meV_per_atom": 8, "magnetic_order": "none"}, "run_times": {"this_property": ["r²SCAN single point with band energies (12 atoms, 64 k-points, bands at 86 k-points): 20 s on 4 vCPUs (AMD EPYC).", "r²SCAN single point with band energies, 4 runs (12 atoms, 64 k-points): from 12 s (bands at 129 k-points) to 14 s (bands at 320 k-points) on 16 vCPUs, summing to 53 s.", "BoltzTraP2, band interpolation and Boltzmann transport (12 atoms, 5 bands, 473 irreducible k-points): 7 s on 4 vCPUs (Intel Xeon).", "Together these used 16 vCPU-minutes."]}}